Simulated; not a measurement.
{"formula": "CaGeO3", "space_group": "P-1", "property": "point defect", "of": {"defect": "O vacancy", "site": ["O", "2i", 0.2594, 0.3197, 0.2707]}, "method": {"name": "r²SCAN supercell at one k-point, searched from several starting structures in PBEsol, corrected for its size, and set against HSE06's band edges, with the energies of the states that are stable or nearly so from a larger supercell of 150 atoms", "program": "VASP 6.6.1, with our DFT code for the band edges and the permittivity, and pydefect 0.10.1 for the correction", "known_error": "Seven anion vacancies' levels were 0.6 eV from measured ones on average; formation energies were 0.5 eV off for Schottky and Frenkel pairs, nearly all in halides, and a like calculation of neutral oxygen vacancies was 0.8 eV off; those tests had no larger supercell."}, "notes": ["An element's sites are numbered in the order in which the structure lists them. HSE06 often makes so wide a gap too narrow, by a few tenths of an eV or, in the widest, by over 2 eV, so levels may lie further from one edge or both than is given, and one just inside the true gap may be missed. The edges' error also passes into the formation energies of charged states, and of those with a shallow or localised carrier.", "The remaining notes are on the crystal's structure and ground state.", "A real form can lie above another if it is made at high pressure or temperature. DFT can also misrank two forms, as r²SCAN puts rutile above anatase, and hcp Co above bcc.", "The gap in r²SCAN is typically 20 to 30% too narrow, by our tests."], "caution": "Some of these results are doubtful; see the notes after them.", "values": {"host_band_gap_eV": 5.42, "stable_charges": [2, 0], "further_charges_may_be_stable": true, "transition_levels": [{"charges": "+2/0", "above_valence_band_eV": 1.49, "below_conduction_band_eV": 3.93}], "formation_energy_with_fermi_level_at_valence_band_top_eV": {"+2": -2.54, "+1": -0.91, "0": 0.45}, "formation_energy_with_fermi_level_in_mid_gap_eV": 0.45, "growth_for_these_energies": {"favours_the_defect": "most", "chemical_potentials_from_elements_at_0_K_eV": {"O": -2.82}, "in_equilibrium_with": ["elemental Ge", "solid CaGe₂O₅ from the Materials Project", "solid Ca₂GeO₄ from the Materials Project"]}, "opposite_growth": {"chemical_potentials_from_elements_at_0_K_eV": {"O": -1.1}, "in_equilibrium_with": ["O₂ gas at 1000 K and 1 bar"], "adds_to_formation_energy_eV": 1.72}, "capture_of_a_carrier": {"charge_before": 2, "captures": "electron", "zero_phonon_line_eV": 3.8, "relaxation_energy_eV": 2.25, "mean_phonon_energy_meV": 34, "huang_rhys_factor": 66.7, "classical_barrier_to_nonradiative_capture_eV": 0.27, "emission_peak_if_radiative_eV": 1.55, "emission_width_at_300_K_eV": 0.86}}, "structure": {"cell": {"a": 7.301, "b": 7.543, "c": 8.135, "alpha": 103.48, "beta": 94.69, "gamma": 90.11}, "sites": [["Ca", "2i", 0.0305, 0.2536, 0.0124], ["Ca", "2i", 0.2586, 0.9268, 0.7078], ["Ca", "2i", 0.2613, 0.426, 0.7084], ["Ge", "2i", 0.2221, 0.5558, 0.3223], ["Ge", "2i", 0.2251, 0.1063, 0.3184], ["Ge", "2i", 0.4466, 0.7738, 0.0945], ["O", "2i", 0.026, 0.5735, 0.192], ["O", "2i", 0.0278, 0.0239, 0.1883], ["O", "2i", 0.2252, 0.6373, 0.538], ["O", "2i", 0.2304, 0.1267, 0.5321], ["O", "2i", 0.2594, 0.3197, 0.2707], ["O", "2i", 0.2892, 0.7257, 0.9194], ["O", "2i", 0.3165, 0.2292, 0.904], ["O", "2i", 0.4186, 0.6296, 0.2387], ["O", "2i", 0.421, 0.9969, 0.2261]], "relaxed_in": "r²SCAN", "starting_structure": "a measured one from the Crystallography Open Database"}, "ground_state": {"method": "r²SCAN", "program": "our DFT code", "energy_above_hull_meV_per_atom": 12, "magnetic_order": "none"}, "notes_on_the_results": {"notes": ["Charges from +2 to 0 were calculated, in a supercell of 60 atoms whose images lie 9.7 Å apart. There, at one mean-value k-point, away from Γ, VASP relaxed 17 defect structures with PBEsol, and then, with r²SCAN, the best at each charge that the defect held. A relaxation stops, often at its first step in the second functional, once it is predicted to gain under 4 meV more in the first or 8 meV in the second, and that gain is counted. One that runs out of steps may have up to 50 meV left. The size correction (after Kumagai and Oba) uses a static permittivity of 7.3 to 8.2 by axis. Each of three sites of O had its own search through the charges. The numbers here are for the site O5, on which the defect costs least in r²SCAN, to within 0.1 eV, in mid-gap. Of the nine sites that O has, only three were calculated.", "Aligned by the mean electrostatic potential, HSE06's valence-band top lies 0.79 eV below r²SCAN's, and its conduction-band bottom 0.36 eV above r²SCAN's, whose gap is 4.28 eV with the supercell's settings. Unless it is said below, a deep level stays put while those edges move, so its depth changes by that edge's shift.", "With r²SCAN, VASP also relaxed the states that are stable or nearly so in a larger supercell, of 150 atoms whose images lie 12.3 Å apart, and corrected them likewise. That changed their energies by +0.02 eV at +2, +0.01 eV at +1 and −0.04 eV at 0. The results include those changes, while the structures, the relaxation that follows a capture and any other state's energy are the first cell's. Counting from the valence-band top, the first cell alone gave (+2/0) at 1.52 eV.", "The level (+2/0) takes more than one electron at once (negative U), and there the charge +1 lies 0.13 eV higher.", "At a charge of +2, its 2 nearest Ge (at first 1.76 Å away) move about 0.35 Å outwards. At a charge of 0, its 2 nearest Ge (at first 1.76 Å away) move about 0.45 Å inwards.", "These energies put the crystal 3 meV per atom above its competing phases of other formulas, which is within the functional's error, so it is taken as level with them, which narrows the chemical potentials' range or fixes them.", "At a charge of +2 the defect can capture an electron from the conduction-band bottom, which frees 3.80 eV. The atoms then move, by 7.3 amu^½ Å in mass-weighted distance, and give 2.25 eV to phonons, so the emission peaks at 1.55 eV. Of that relaxation, 0.42 eV is the correction for the cell's size, mostly for the ions' polarisation beyond it. The motion and its forces are only those within the cell. By the forces that set off that motion, the phonons' mean energy is 34 meV, and so the Huang–Rhys factor is 67. That makes the band 0.65 eV wide at half its height in the cold, and 0.86 eV at 300 K. The two states' parabolas cross 0.27 eV up, which is the classical barrier to capture without light. Any error in HSE06's gap passes into these energies. This capture is at the level (+2/+1), 1.62 eV above the valence-band top and 3.80 eV below the conduction-band bottom. That isn't among the levels above, since the state at a charge of +1 misses being stable by 0.13 eV where it comes nearest. In that state, with one unpaired electron and 83% of the atoms' spin on four O and two Ge, its 2 nearest Ge (at first 1.76 Å away) move about 0.2 Å inwards. Stiff modes rule the phonons' mean energy, so the Huang–Rhys factor is a lower bound. The electron is taken from its band's edge, though by this method it first traps itself in this crystal, by 0.41 eV, which would lower the zero-phonon line by as much. In our tests in GaN, this method's emission peaks were 0.15 to 0.9 eV too low.", "No run was made at a negative charge, since the search stops where PBEsol shows no level of the defect's own for more electrons, so such a state isn't ruled out.", "The levels on the other sites are only for information, and are from r²SCAN's energies in the first supercell, counted from HSE06's valence-band top. On O3 it costs 0.14 eV more in mid-gap, and has (+2/0) at 2.50 eV. On O1 it costs 0.60 eV more in mid-gap, and has (+2/+1) at 1.49 eV; (+1/0) at 2.08 eV. Another site is within 0.1 eV of the cheapest somewhere in the gap, and its donor and deepest levels may differ from the reported site's by over 0.25 eV, so the real crystal may have both sites' levels.", "O₂ is taken as no richer than at 1000 K and 1 bar, and all else is at 0 K. With the Fermi level less than 1.27 eV above the valence-band top its energy is below zero, so it would form until it had pushed the Fermi level back.", "The remaining notes are on the crystal's structure and ground state.", "The crystal lies 12 meV per atom above another structure of this formula, one from the Materials Project in space group I4_1/a."]}, "run_times": {"this_property": ["Our DFT code, r²SCAN single point (30 atoms, 24 k-points): 8 s on 16 vCPUs (AMD EPYC).", "Our DFT code, HSE06 single point with band energies (30 atoms, 18 k-points, bands at 6 k-points): 3.8 min on 16 vCPUs (AMD EPYC).", "Our DFT code, r²SCAN single point with band energies (30 atoms, 48 k-points, bands at 4 k-points): 12 s on 16 vCPUs (AMD EPYC).", "Our DFT code, r²SCAN DFPT Γ-point phonons, permittivity and Born charges with their ground state (30 atoms, 24 k-points, further k-points of its own for the field's response): 2.0 min on 16 vCPUs (AMD EPYC).", "pydefect, finite-size charge corrections, 22 runs: 2 to 4 s each on 4 vCPUs, summing to 60 s.", "Its runs, timed or not, include those on the perfect crystal, and any on an element, but not those behind its hull of competing phases."]}}